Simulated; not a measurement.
{"formula": "Na2NiRh2Se6", "space_group": "C2/m", "property": "electric field gradients and quadrupole couplings", "method": {"name": "r²SCAN", "program": "our DFT code", "known_error": "In our tests on 74 crystals, 83 quadrupole couplings of various elements lay typically 10% from the measured ones, and within 25% four times in five, though small ones can be far off."}, "notes": ["The gradients are for atoms at rest. Vzz is the tensor's principal value of largest size. A coupling is the size of eQVzz/h, for the isotope's tabulated quadrupole moment Q (Stone, IAEA, INDC(NDS)-0833, 2021). A site's number counts its element's sites in the structure's order.", "The gradient at Ni is less sure than the known error says. In our repeats of gradients over 0.3 × 10²¹ V/m² that passed our other checks, our DFT code's and VASP's sizes differed by over a quarter at 17 of 48 sites of Ni and 12 of 44 of Ir, against 4% of all others."], "caution": "Some of these results are doubtful; see the notes after them.", "values": {"sites": {"Na": {"Vzz_1e21_V_per_m2": -0.35, "asymmetry": 0.11, "Vzz_axis": "at 50° to its shortest bond (to Se)", "isotope": "23Na", "quadrupole_coupling_size_MHz": 0.891, "highest_NQR_line_MHz": 0.446}, "Ni": {"Vzz_1e21_V_per_m2": 1.93, "asymmetry": 0.92, "isotope": "61Ni", "quadrupole_coupling_size_MHz": 7.55, "highest_NQR_line_MHz": 4.28}, "Rh": {"Vzz_1e21_V_per_m2": 3.59, "asymmetry": 0.35}, "Se1": {"Vzz_1e21_V_per_m2": 9.91, "asymmetry": 0.74}, "Se2": {"Vzz_1e21_V_per_m2": 7.89, "asymmetry": 0.97}}}, "structure": {"cell": {"a": 6.38, "b": 11.047, "c": 7.084, "beta": 107.7}, "sites": [["Na", "4g", 0, 0.167, 0], ["Ni", "2c", 0, 0, 0.5], ["Rh", "4h", 0, 0.3322, 0.5], ["Se", "4i", 0.2599, 0, 0.3125], ["Se", "8j", 0.225, 0.1619, 0.6859]], "relaxed_in": "r²SCAN", "starting_structure": "a calculated one from the Alexandria database"}, "ground_state": {"method": "r²SCAN", "program": "our DFT code", "energy_above_hull_meV_per_atom": 20, "magnetic_order": "none"}, "notes_on_the_results": {"notes": ["Where the asymmetry is near 1, Vzz's sign and axis say little.", "The remaining notes are on the crystal's structure and ground state.", "In r²SCAN, a gap as narrow as this crystal's is often half the real one, or less."]}, "run_times": {"this_property": ["Our DFT code, r²SCAN single point with electric field gradients (11 atoms, 180 k-points): 35 s on 4 vCPUs (Intel Xeon)."]}}